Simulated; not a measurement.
{"series": "Core levels of the products of the adsorption of the secondary amines on α-quartz SiO₂(0001) with 9.7 geminal silanols per nm²", "what_changes": "the alkyl groups", "about": "These values are gathered from the members' own records, and the series may have further members that aren't given here. A pair of members is compared in the methods that have both. The methods disagree on it if two put it in opposite orders, each by more than any stated margin, and it's otherwise too close to tell if one is within that margin. Signs are counted likewise. A percentage is null where the mean size is within the margin. Agreement between methods doesn't show that they're right.", "quantities": [{"quantity": "N 1s binding energy from the clean face's vacuum level, in eV", "methods_and_checks": ["Plane-wave PAW DFT in VASP 6.6.1, as the difference of total energies with and without a core hole, corrected on a surface for the hole's periodic images. Each functional takes the same structure, which r²SCAN+rVV10 in our DFT code relaxed, mostly from a learned potential's proposal. Each element's binding energies are tied to one measured line, so the functionals' agreement on their size shows little, and it's their changes between members that test them. The runs have a frozen core, and on our test molecules r²SCAN's 2p shifts of Al, Si, P and S were on average 6 to 7% larger than all-electron PySCF's, by up to 0.6 eV, and some metals' were off by as large a share or more. A small shift whose initial- and final-state parts nearly cancel can be off by a larger one. A member with unlike atoms of an element gives the sort that its note names. Unless the quantity names an element, that atom can be of another element from one member to the next, as the one that binds comes first. Outside metals each face has its own zero, its vacuum level, so a change of binding energy between faces includes that of their potentials, and spectra wouldn't show it as it stands. Members can differ in their site and coverage, and their own records have the known errors."], "members": [{"member": "HNEtMe", "note": "1s of N in C3H10N (which has no bond to the surface), bonded to 2 H and 2 C; its sort is unchecked against measurements", "r²SCAN": 406.67, "HSE06": 406.77, "PBEsol": 406.69}, {"member": "HNEt2", "note": "1s of N in C4H12N (which has no bond to the surface), bonded to 2 H and 2 C; its sort is unchecked against measurements", "r²SCAN": 406.69, "HSE06": 406.79, "PBEsol": 406.7}], "agreement": {"margin": 0.1, "all methods": {"on_each_member's_sign": {"agree": 2, "disagree": 0}, "on_each_pair's_order": {"agree": 0, "disagree": 0, "too_close_to_tell": 1}}, "HSE06 against r²SCAN": {"on_each_member's_sign": {"agree": 2, "disagree": 0}, "on_each_pair's_order": {"agree": 0, "disagree": 0, "too_close_to_tell": 1}, "mean_difference": 0.1, "mean_absolute_difference_as_percent_of_the_mean_size": 0.0, "mean_absolute_difference_in_changes_between_members_as_percent_of_their_mean_size": null}, "PBEsol against r²SCAN": {"on_each_member's_sign": {"agree": 2, "disagree": 0}, "on_each_pair's_order": {"agree": 0, "disagree": 0, "too_close_to_tell": 1}, "mean_difference": 0.015, "mean_absolute_difference_as_percent_of_the_mean_size": 0.0, "mean_absolute_difference_in_changes_between_members_as_percent_of_their_mean_size": null}}}, {"quantity": "shift of the named atom's line from the free molecule's, in eV", "methods_and_checks": ["Plane-wave PAW DFT in VASP 6.6.1, as the difference of total energies with and without a core hole, corrected on a surface for the hole's periodic images. Each functional takes the same structure, which r²SCAN+rVV10 in our DFT code relaxed, mostly from a learned potential's proposal. Each element's binding energies are tied to one measured line, so the functionals' agreement on their size shows little, and it's their changes between members that test them. The runs have a frozen core, and on our test molecules r²SCAN's 2p shifts of Al, Si, P and S were on average 6 to 7% larger than all-electron PySCF's, by up to 0.6 eV, and some metals' were off by as large a share or more. A small shift whose initial- and final-state parts nearly cancel can be off by a larger one. A member with unlike atoms of an element gives the sort that its note names. Unless the quantity names an element, that atom can be of another element from one member to the next, as the one that binds comes first. Outside metals each face has its own zero, its vacuum level, so a change of binding energy between faces includes that of their potentials, and spectra wouldn't show it as it stands. Members can differ in their site and coverage, and their own records have the known errors."], "members": [{"member": "HNEtMe", "note": "1s of N in C3H10N (which has no bond to the surface), bonded to 2 H and 2 C; counted from free HNEtMe's N bonded to H and 2 C; its sort is unchecked against measurements", "r²SCAN": 2.03, "HSE06": 2.11, "PBEsol": 1.94}, {"member": "HNEt2", "note": "1s of N in C4H12N (which has no bond to the surface), bonded to 2 H and 2 C; counted from free HNEt2's N bonded to H and 2 C; its sort is unchecked against measurements", "r²SCAN": 2.25, "HSE06": 2.32, "PBEsol": 2.16}], "agreement": {"margin": 0.1, "all methods": {"on_each_member's_sign": {"agree": 2, "disagree": 0}, "on_each_pair's_order": {"agree": 1, "disagree": 0}}, "HSE06 against r²SCAN": {"on_each_member's_sign": {"agree": 2, "disagree": 0}, "on_each_pair's_order": {"agree": 1, "disagree": 0}, "mean_difference": 0.075, "mean_absolute_difference_as_percent_of_the_mean_size": 3.5, "mean_absolute_difference_in_changes_between_members_as_percent_of_their_mean_size": 4.5}, "PBEsol against r²SCAN": {"on_each_member's_sign": {"agree": 2, "disagree": 0}, "on_each_pair's_order": {"agree": 1, "disagree": 0}, "mean_difference": -0.09, "mean_absolute_difference_as_percent_of_the_mean_size": 4.2, "mean_absolute_difference_in_changes_between_members_as_percent_of_their_mean_size": 0.0}}}, {"quantity": "C 1s binding energy from the clean face's vacuum level, in eV", "methods_and_checks": ["Plane-wave PAW DFT in VASP 6.6.1, as the difference of total energies with and without a core hole, corrected on a surface for the hole's periodic images. Each functional takes the same structure, which r²SCAN+rVV10 in our DFT code relaxed, mostly from a learned potential's proposal. Each element's binding energies are tied to one measured line, so the functionals' agreement on their size shows little, and it's their changes between members that test them. The runs have a frozen core, and on our test molecules r²SCAN's 2p shifts of Al, Si, P and S were on average 6 to 7% larger than all-electron PySCF's, by up to 0.6 eV, and some metals' were off by as large a share or more. A small shift whose initial- and final-state parts nearly cancel can be off by a larger one. A member with unlike atoms of an element gives the sort that its note names. Unless the quantity names an element, that atom can be of another element from one member to the next, as the one that binds comes first. Outside metals each face has its own zero, its vacuum level, so a change of binding energy between faces includes that of their potentials, and spectra wouldn't show it as it stands. Members can differ in their site and coverage, and their own records have the known errors."], "members": [{"member": "HNEtMe", "note": "1s of C in C3H10N (which has no bond to the surface), bonded to 3 H and N; its sort is unchecked against measurements", "r²SCAN": 292.37, "HSE06": 292.42, "PBEsol": 292.28}, {"member": "HNEt2", "note": "1s of C in C4H12N (which has no bond to the surface), bonded to 2 H, N and C; its sort is unchecked against measurements", "r²SCAN": 292.45, "HSE06": 292.51, "PBEsol": 292.41}], "agreement": {"margin": 0.1, "all methods": {"on_each_member's_sign": {"agree": 2, "disagree": 0}, "on_each_pair's_order": {"agree": 0, "disagree": 0, "too_close_to_tell": 1}}, "HSE06 against r²SCAN": {"on_each_member's_sign": {"agree": 2, "disagree": 0}, "on_each_pair's_order": {"agree": 0, "disagree": 0, "too_close_to_tell": 1}, "mean_difference": 0.055, "mean_absolute_difference_as_percent_of_the_mean_size": 0.0, "mean_absolute_difference_in_changes_between_members_as_percent_of_their_mean_size": null}, "PBEsol against r²SCAN": {"on_each_member's_sign": {"agree": 2, "disagree": 0}, "on_each_pair's_order": {"agree": 0, "disagree": 0, "too_close_to_tell": 1}, "mean_difference": -0.065, "mean_absolute_difference_as_percent_of_the_mean_size": 0.0, "mean_absolute_difference_in_changes_between_members_as_percent_of_their_mean_size": null}}}, {"quantity": "shift from the substrate's own line, of a surface atom that the species has changed, in eV", "methods_and_checks": ["Plane-wave PAW DFT in VASP 6.6.1, as the difference of total energies with and without a core hole, corrected on a surface for the hole's periodic images. Each functional takes the same structure, which r²SCAN+rVV10 in our DFT code relaxed, mostly from a learned potential's proposal. Each element's binding energies are tied to one measured line, so the functionals' agreement on their size shows little, and it's their changes between members that test them. The runs have a frozen core, and on our test molecules r²SCAN's 2p shifts of Al, Si, P and S were on average 6 to 7% larger than all-electron PySCF's, by up to 0.6 eV, and some metals' were off by as large a share or more. A small shift whose initial- and final-state parts nearly cancel can be off by a larger one. A member with unlike atoms of an element gives the sort that its note names. Unless the quantity names an element, that atom can be of another element from one member to the next, as the one that binds comes first. Outside metals each face has its own zero, its vacuum level, so a change of binding energy between faces includes that of their potentials, and spectra wouldn't show it as it stands. Members can differ in their site and coverage, and their own records have the known errors."], "members": [{"member": "HNEtMe", "note": "1s of surface O bonded to Si; its sort is unchecked against measurements", "r²SCAN": -1.92, "HSE06": -1.96, "PBEsol": -1.79}, {"member": "HNEt2", "note": "1s of surface O bonded to Si; its sort is unchecked against measurements", "r²SCAN": -1.9, "HSE06": -1.95, "PBEsol": -1.78}], "agreement": {"margin": 0.1, "all methods": {"on_each_member's_sign": {"agree": 2, "disagree": 0}, "on_each_pair's_order": {"agree": 0, "disagree": 0, "too_close_to_tell": 1}}, "HSE06 against r²SCAN": {"on_each_member's_sign": {"agree": 2, "disagree": 0}, "on_each_pair's_order": {"agree": 0, "disagree": 0, "too_close_to_tell": 1}, "mean_difference": -0.045, "mean_absolute_difference_as_percent_of_the_mean_size": 2.4, "mean_absolute_difference_in_changes_between_members_as_percent_of_their_mean_size": null}, "PBEsol against r²SCAN": {"on_each_member's_sign": {"agree": 2, "disagree": 0}, "on_each_pair's_order": {"agree": 0, "disagree": 0, "too_close_to_tell": 1}, "mean_difference": 0.125, "mean_absolute_difference_as_percent_of_the_mean_size": 6.5, "mean_absolute_difference_in_changes_between_members_as_percent_of_their_mean_size": null}}}]}